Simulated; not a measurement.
{"formula": "NaTiS2", "space_group": "R-3m", "property": "band gap", "method": {"name": "HSE06, without phonons or spin–orbit coupling", "program": "dft", "known_error": "In our tests on 44 magnetic insulators of 3d metals, HSE06 missed the measured gap, mostly an edge of absorption, by 0.7 eV on average, and was usually too wide."}, "notes": ["Whether the gap is direct is judged in the zone of the magnetic cell, which is twice as large as the crystal's primitive cell and folds its bands.", "HSE06 can hold up moments and open a false gap in a compound that is really a metal, as many with one d electron or a mixed valence are.", "The remaining notes are on the crystal's structure and ground state.", "Without a U, r²SCAN can turn an insulating sulfide or selenide with moments into a metal, as r²SCAN did GaV₄S₈ in our tests, though most such metals had no gap in HSE06 either.", "r²SCAN can give a metal moments that are too large, or that the real one lacks, and can choose the wrong order."], "caution": "Some of these results are doubtful; see the notes after them.", "structure": {"cell": {"a": 3.587, "c": 19.765}, "sites": [["Na", "3a", 0, 0, 0], ["Ti", "3b", 0, 0, 0.5], ["S", "6c", 0, 0, 0.2374]], "relaxed_in": "r²SCAN", "starting_structure": "a calculated one from the Materials Project"}, "values": {"band_gap_eV": 1.81, "gap_type": "indirect", "least_direct_gap_eV": 1.94, "sizes_of_the_largest_moments_within_atomic_spheres_μB": {"Ti": 0.81}}, "ground_state": {"method": "r²SCAN", "program": "dft", "energy_above_hull_meV_per_atom": 0, "band_gap_eV": 0.0, "magnetic_order": "antiferromagnetic", "kind_of_order_is_decided_in_this_method": false}, "notes_on_the_results": {"notes": ["HSE06's state is the lower of two that were found with the d or f orbitals filled differently, by 63 meV per atom.", "The structure was relaxed as a metal's, since r²SCAN leaves it no gap.", "The remaining notes are on the crystal's structure and ground state.", "The magnetic order is undecided, since the lowest states are too close to rank with confidence.", "The Ti ions lie on a symmetry axis and, by a rough count from the net moment, may have their d level partly filled, and no run started from a Jahn–Teller distortion that alternates from ion to ion. So r²SCAN could have missed a gap that needs such a distortion, or an order of the orbitals or charges."]}, "run_times": {"this_property": ["HSE06 single point with band energies, 5 runs (8 atoms, 121 k-points, spin-polarised): from 3.0 min (bands at 6 k-points) to 9.3 min (bands at 18 k-points) on 16 vCPUs (AMD EPYC), summing to 32 min.", "PBEsol+U single point (8 atoms, 16 k-points, spin-polarised): 3 s on 4 vCPUs (AMD EPYC).", "PBEsol+U search for the lowest filling of the orbitals (8 atoms, 16 k-points, spin-polarised, light settings): 9 s on 4 vCPUs (AMD EPYC).", "PBEsol+U single point (8 atoms, 16 k-points, spin-polarised): 5 s on 4 vCPUs (AMD EPYC).", "Together these used 8.4 vCPU-hours."]}}